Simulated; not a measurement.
{"material": "amorphous C₅₀Si₅₀ at 2.513 g/cm³", "family": "covalent amorphous films", "design": {"base": "Si", "second": "C", "second_percent": 50, "third": null, "third_percent": 0, "fourth": null, "fourth_percent": 0, "packing": 97}, "nominal_atomic_percent": {"C": 50.0, "Si": 50.0}, "method": "One cell of this glass, which learned potentials quenched from the melt and DFT then relaxed. One cell's values scatter about the glass's. Springs hindered gas molecules from forming while it was hot, and where there is Si they also hinder any O from bonding to C or H. The density is an input. So fast a quench leaves far more dangling bonds than a real film has, and the composition may really crystallise or unmix. VASP then calculated the cells in r²SCAN+rVV10 at one k-point, without spin. A cell counts as relaxed if no force is over 0.15 eV/Å. A learned potential proposes how the ions follow a strain or a field, and directions in which it slides are pinned. That can leave one cell's modulus a fifth too high. The moduli are Voigt's averages, an upper bound. Neighbours are counted within 0.4 Å of the sum of their covalent radii but not across four-membered rings, and their means are over the atoms other than hydrogen. The mean bond length averages each kind of bond's median, and leaves out bonds to hydrogen. The formation energy is from the elements' crystals and molecules, whose runs had their own cutoff and k-meshes, with no correction. The electrons' responses are plain r²SCAN's. The spectrum is of independent electrons on a finer mesh, with the empty bands raised by HSE06's shift. The index is at 633 nm, from ε∞ in a finite field, with that spectrum's dispersion. A defect's absorption can pull a cell's index below √ε∞.", "check_against_measurements": {"summary": "Against measurements on deposited films, at their measured densities, this method's mean error, and its root-mean-square error in a change, were: Young's modulus 15% high and 31% (9 cases, and 4 with no value); index 31% high and 76% (10 cases, and 7 with no value); dielectric constant κ 4% low and 23% (13 cases, and 1 with no value). Over amorphous materials of all sorts, they were 1% high and 2% for 50 bond lengths, and 1% high and 13% for 53 coordination numbers. The index did no better than predicting no change. No formation energy or thermal conductivity was compared.", "properties": {"Young's modulus": {"bar": "missed, with an error in a change of 31%, against a bar of 22% and 143% for predicting no change", "least_change_taken_as_resolved": "37%"}, "dielectric constant κ": {"bar": "missed, with an error in a change of 23%, against a bar of 15% and 40% for predicting no change", "least_change_taken_as_resolved": "27%"}, "mean bond length": {"bar": "missed, with an error in a change of 2.7% among films, against a bar of 2% and 22% for predicting no change", "least_change_taken_as_resolved": "4%"}, "mean coordination number": {"bar": "missed, with an error in a change of 13% (15% among films), against a bar of 10% and 69% for predicting no change", "least_change_taken_as_resolved": "17%"}}, "failed": {"refractive index": "an error in a change of 76%, against a bar of 3.5% and 18% for predicting no change"}}, "atoms_in_the_cell": {"C": 50, "Si": 50}, "density_g_per_cm3": 2.513, "youngs_modulus_gpa": 218.953, "mean_coordination": 3.9, "mean_bond_length_angstrom": 1.949, "formation_energy_ev_per_atom": 0.281, "pressure_gpa": -13.023, "bulk_modulus_gpa": 98.7, "shear_modulus_gpa": 96.859, "hse06_gap_between_levels_at_gamma_ev": 0.451, "failures": ["It gave no response to a field. Its ε∞ was very uneven or far too large, as a level in the gap can make it, and is left out."], "structure_from_the_learned_potential": {"cubic_cell_side_angstrom": 10.983, "positions_angstrom": {"C": [[0.334, 2.844, 9.036], [7.288, 6.64, 8.761], [7.07, 10.742, 10.329], [3.751, 10.014, 4.902], [2.297, 9.582, 7.673], [6.604, 0.178, 4.845], [5.333, 2.47, 0.156], [8.834, 8.855, 4.982], [10.156, 0.336, 0.407], [8.25, 6.815, 3.236], [3.998, 4.44, 5.591], [3.857, 4.491, 2.345], [3.586, 1.811, 4.163], [2.416, 0.827, 10.08], [1.208, 8.964, 10.252], [4.269, 9.319, 10.139], [6.619, 3.652, 7.249], [5.195, 10.549, 1.991], [0.848, 8.821, 4.772], [9.596, 0.848, 3.765], [10.21, 5.882, 9.82], [9.197, 8.425, 10.537], [6.948, 4.526, 1.315], [6.555, 7.777, 0.664], [6.049, 3.308, 4.151], [8.489, 2.629, 9.575], [3.671, 3.415, 8.656], [10.569, 7.93, 7.748], [1.87, 7.559, 9.791], [8.08, 9.84, 2.156], [2.922, 8.606, 2.538], [4.667, 5.643, 10.649], [2.449, 10.03, 2.097], [7.632, 1.82, 1.61], [6.768, 6.246, 6.048], [0.565, 3.263, 5.184], [2.946, 7.288, 5.344], [8.976, 3.83, 3.761], [4.707, 0.894, 8.45], [5.892, 8.514, 4.238], [10.597, 0.142, 8.734], [10.733, 6.215, 5.033], [1.845, 1.653, 7.075], [4.179, 6.61, 7.925], [5.757, 9.173, 7.427], [1.481, 5.195, 7.404], [9.283, 1.609, 6.384], [3.532, 7.689, 1.564], [9.358, 4.451, 7.398], [10.639, 8.384, 1.933]], "Si": [[10.621, 9.369, 0.312], [5.53, 9.803, 5.685], [5.932, 7.346, 7.463], [3.159, 5.847, 6.459], [4.93, 8.764, 0.882], [9.893, 4.028, 9.199], [0.51, 9.478, 8.51], [8.605, 0.13, 5.132], [9.042, 0.582, 2.053], [7.433, 3.322, 2.849], [2.611, 10.14, 10.959], [9.129, 7.35, 9.025], [9.102, 8.562, 3.056], [3.331, 8.27, 8.764], [1.026, 9.083, 2.949], [4.183, 3.626, 3.879], [4.021, 8.318, 4.125], [4.164, 5.118, 9.013], [6.24, 6.63, 10.288], [10.366, 8.046, 5.748], [7.338, 7.517, 4.75], [0.038, 4.736, 6.206], [9.403, 5.52, 3.901], [0.678, 6.514, 8.665], [6.504, 10.048, 3.222], [2.889, 6.66, 0.156], [5.891, 4.502, 5.629], [7.72, 9.229, 0.363], [8.314, 2.82, 7.49], [2.844, 0.398, 8.131], [4.055, 1.985, 9.854], [8.931, 0.667, 9.916], [5.059, 4.263, 0.999], [9.761, 6.849, 0.493], [2.713, 5.858, 2.3], [0.533, 1.203, 10.077], [5.068, 2.497, 7.373], [1.869, 3.391, 8.086], [1.429, 6.937, 4.285], [5.474, 1.724, 5.044], [7.646, 5.284, 7.424], [3.633, 0.075, 3.263], [9.945, 2.451, 4.598], [2.134, 2.341, 5.382], [5.605, 10.282, 8.981], [7.298, 2.978, 0.104], [7.64, 6.297, 1.565], [10.893, 1.489, 7.496], [6.147, 0.867, 0.888], [2.384, 9.147, 5.82]]}}, "structure_relaxed_by_dft": {"cubic_cell_side_angstrom": 10.983, "positions_angstrom": {"C": [[0.34, 2.849, 9.057], [7.27, 6.627, 8.792], [7.055, 10.746, 10.341], [3.763, 10.016, 4.909], [2.288, 9.59, 7.671], [6.618, 0.175, 4.853], [5.335, 2.47, 0.15], [8.823, 8.871, 4.999], [10.159, 0.344, 0.406], [8.249, 6.819, 3.253], [3.845, 4.29, 5.579], [3.863, 4.483, 2.302], [3.628, 1.803, 4.138], [2.402, 0.824, 10.074], [1.202, 8.961, 10.247], [4.26, 9.307, 10.164], [6.594, 3.634, 7.259], [5.179, 10.553, 1.989], [0.843, 8.866, 4.788], [9.64, 0.834, 3.764], [10.19, 5.885, 9.832], [9.182, 8.442, 10.54], [6.959, 4.538, 1.271], [6.537, 7.766, 0.686], [6.06, 3.331, 4.14], [8.486, 2.621, 9.543], [3.695, 3.394, 8.642], [10.559, 7.924, 7.748], [1.874, 7.548, 9.779], [8.074, 9.848, 2.158], [2.983, 8.623, 2.526], [4.625, 5.627, 10.637], [2.451, 9.988, 2.086], [7.648, 1.824, 1.601], [6.712, 6.222, 6.05], [0.597, 3.285, 5.19], [2.933, 7.291, 5.338], [9.007, 3.832, 3.74], [4.701, 0.878, 8.466], [5.898, 8.512, 4.239], [10.588, 0.152, 8.724], [10.751, 6.243, 5.025], [1.867, 1.703, 7.069], [4.167, 6.563, 7.904], [5.714, 9.157, 7.445], [1.473, 5.207, 7.428], [9.296, 1.63, 6.365], [3.547, 7.632, 1.637], [9.35, 4.478, 7.398], [10.622, 8.397, 1.939]], "Si": [[10.615, 9.378, 0.299], [5.537, 9.804, 5.693], [5.906, 7.32, 7.465], [3.116, 5.821, 6.445], [4.93, 8.781, 0.896], [9.896, 4.034, 9.203], [0.506, 9.482, 8.508], [8.624, 0.122, 5.123], [9.053, 0.577, 2.057], [7.448, 3.333, 2.824], [2.602, 10.134, 10.924], [9.123, 7.37, 9.021], [9.078, 8.57, 3.068], [3.344, 8.267, 8.735], [0.981, 9.112, 2.973], [4.201, 3.588, 3.792], [4.046, 8.316, 4.159], [4.194, 5.086, 8.984], [6.204, 6.621, 10.307], [10.358, 8.055, 5.752], [7.33, 7.499, 4.764], [0.032, 4.75, 6.225], [9.423, 5.528, 3.897], [0.666, 6.508, 8.66], [6.503, 10.058, 3.225], [2.897, 6.678, 0.134], [5.854, 4.444, 5.646], [7.706, 9.235, 0.379], [8.313, 2.831, 7.48], [2.834, 0.413, 8.127], [4.042, 1.97, 9.869], [8.925, 0.667, 9.907], [5.072, 4.243, 0.972], [9.736, 6.861, 0.48], [2.813, 5.91, 2.325], [0.514, 1.199, 10.086], [5.069, 2.448, 7.394], [1.87, 3.392, 8.108], [1.426, 6.92, 4.255], [5.478, 1.718, 5.036], [7.615, 5.277, 7.438], [3.645, 0.076, 3.278], [9.975, 2.441, 4.604], [2.317, 2.533, 5.428], [5.593, 10.278, 9.011], [7.314, 2.98, 0.075], [7.646, 6.3, 1.575], [10.912, 1.521, 7.481], [6.156, 0.873, 0.889], [2.397, 9.15, 5.83]]}}, "run_times": ["melt and quenches on learned NEPs in LAMMPS, and an anneal on PET-MAD-S 1.6, 6 runs (100 atoms): 5,271 to 5,611 s each on 4 vCPUs (AMD EPYC).", "r²SCAN+rVV10 relaxation in VASP, 6 runs (100 atoms): 295 to 1,295 s each on 16 vCPUs (AMD EPYC, Intel Xeon).", "r²SCAN response to a field in VASP, 3 runs (100 atoms): 656 to 1,619 s each on 16 vCPUs (AMD EPYC, Intel Xeon).", "r²SCAN+rVV10 force constants in VASP, 3 runs (100 atoms): 618 to 706 s each on 16 vCPUs (AMD EPYC).", "r²SCAN+rVV10 elastic constants in VASP, 6 runs (100 atoms): 571 to 2,318 s each on 16 vCPUs (AMD EPYC, Intel Xeon).", "HSE06 levels in VASP, 4 runs (100 atoms): 95 to 663 s each on 16 vCPUs (AMD EPYC).", "r²SCAN optical spectrum in VASP, 4 runs (100 atoms): 458 to 508 s each on 16 vCPUs (AMD EPYC, Intel Xeon).", "r²SCAN response to a field in VASP, with no result: 82 s on 16 vCPUs (AMD EPYC)."]}